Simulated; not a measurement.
{"formula": "C11H14N2O3Pt", "space_group": "P-1", "property": "orbital make-up of the electronic states", "method": {"name": "r²SCAN+rVV10, with Löwdin's projections of the states", "program": "our DFT code", "known_error": "In our tests on 61 crystals, our DFT code and VASP agreed within 0.05 eV on a centre and 1 point on a share nine times in ten, but another choice of orbitals often changes a share by 10 to 60% of itself, and typically moves a centre by 0.1 eV, or by 0.3 for an early metal's d and 0.7 for a metal's p."}, "notes": ["Our DFT code projects the states on free atoms' orbitals, made orthogonal by Löwdin's method, and our own script averages over energy, so counts and shares are approximate.", "A shell's centre is the mean energy of the middle 80% of its filled states, over all its element's atoms, and its marks are the means around their 10% and 90% points. Its count includes its share of the bonds, so a formally empty shell has one too.", "What a shell has below the lowest energy that is counted, as in the 2s bands of N, O and F, is left out, so its count can be short.", "Energies are from the valence-band top, and states are counted down to −12 eV. A shell may have gaps between its marks, so its centre is a mean and needn't be a level. Weight in a distant band can pull a mark far out, and the centre too.", "The shares of the highest filled and the lowest empty state are means over any states that are degenerate with them. Those within 0.3 eV can differ, since a flatter band nearby can outweigh that state.", "The rest of the states lies in shells that aren't named, such as most elements' outer s, or in no orbital, as between the atoms. Most metals' empty p shells aren't projected on, so their neighbours' counts and shares take in part of that weight.", "These states are calculated without spin–orbit coupling, which would split Pt 5d."], "caution": "The crystal's structure or ground state is in some doubt; see the notes after the results.", "structure": {"cell": {"a": 7.105, "b": 9.125, "c": 9.878, "alpha": 83.74, "beta": 75.94, "gamma": 68.97}, "sites": [["N", "2i", 0.0778, 0.3896, 0.2408], ["N", "2i", 0.1597, 0.5966, 0.0562], ["H", "2i", 0.0623, 0.9456, 0.6637], ["H", "2i", 0.1262, 0.0851, 0.5362], ["H", "2i", 0.0759, 0.6308, 0.5817], ["H", "2i", 0.1192, 0.8609, 0.3545], ["H", "2i", 0.1092, 0.8279, 0.9922], ["H", "2i", 0.2547, 0.0909, 0.1959], ["H", "2i", 0.2873, 0.1249, 0.0123], ["H", "2i", 0.3471, 0.7657, 0.7634], ["H", "2i", 0.4135, 0.1747, 0.4369], ["H", "2i", 0.4818, 0.1212, 0.0971], ["H", "2i", 0.4813, 0.1387, 0.6011], ["H", "2i", 0.4643, 0.2754, 0.8707], ["H", "2i", 0.4646, 0.5174, 0.3015], ["H", "2i", 0.4237, 0.7334, 0.5259], ["Pt", "2i", 0.0479, 0.3633, 0.7446], ["C", "2i", 0.0433, 0.0695, 0.6425], ["C", "2i", 0.1215, 0.1332, 0.7445], ["C", "2i", 0.1919, 0.7069, 0.9622], ["C", "2i", 0.2123, 0.3276, 0.1295], ["C", "2i", 0.2553, 0.3673, 0.5722], ["C", "2i", 0.2559, 0.4428, 0.0233], ["C", "2i", 0.3148, 0.1562, 0.1079], ["C", "2i", 0.3257, 0.6702, 0.8329], ["C", "2i", 0.3896, 0.3989, 0.8942], ["C", "2i", 0.4449, 0.228, 0.5193], ["C", "2i", 0.428, 0.5138, 0.7985], ["O", "2i", 0.0351, 0.2912, 0.3466], ["O", "2i", 0.2154, 0.0411, 0.8263], ["O", "2i", 0.2455, 0.4941, 0.5075]], "relaxed_in": "r²SCAN+rVV10", "starting_structure": "a measured one from the Crystallography Open Database"}, "values": {"filled_shells": {"N 2p": {"electrons_per_atom": 3.2, "centre_eV": -6.0, "lower_mark_eV": -9.6, "upper_mark_eV": -2.0}, "H 1s": {"electrons_per_atom": 0.6, "centre_eV": -6.0, "lower_mark_eV": -9.0, "upper_mark_eV": -4.0}, "Pt 5d": {"electrons_per_atom": 8.6, "centre_eV": -2.18, "lower_mark_eV": -6.4, "upper_mark_eV": -1.0}, "C 2p": {"electrons_per_atom": 2.7, "centre_eV": -5.67, "lower_mark_eV": -8.6, "upper_mark_eV": -2.5}, "O 2p": {"electrons_per_atom": 4.5, "centre_eV": -4.69, "lower_mark_eV": -8.8, "upper_mark_eV": -0.9}}, "shares_within_0.3_eV_of_the_valence_band_top_percent": {"O 2p": 42, "C 2p": 21, "Pt 5d": 12, "N 2p": 3, "H 1s": 2, "the rest": 19}, "shares_within_0.3_eV_of_the_conduction_band_bottom_percent": {"C 2p": 56, "N 2p": 27, "O 2p": 7, "Pt 5d": 2, "H 1s": 2, "the rest": 6}, "shares_of_the_highest_filled_state_percent": {"O 2p": 42, "C 2p": 22, "Pt 5d": 12, "N 2p": 3, "H 1s": 2, "the rest": 19}, "shares_of_the_lowest_empty_state_percent": {"C 2p": 53, "N 2p": 27, "O 2p": 8, "Pt 5d": 3, "H 1s": 2, "the rest": 7}}, "ground_state": {"method": "r²SCAN+rVV10", "program": "our DFT code", "energy_above_hull_meV_per_atom": 245, "magnetic_order": "none"}, "notes_on_the_results": {"notes": ["The remaining notes are on the crystal's structure and ground state.", "Its volume ends 6% smaller and its cell's a ends 7% shorter than in the measured structure from which it began. The calculation leaves out thermal and zero-point expansion.", "In our tests on crystals of molecules, so narrow a gap in r²SCAN+rVV10 was typically 25 to 40% narrower than HSE06's."]}, "run_times": {"this_property": ["Our DFT code, r²SCAN+rVV10 single point with density of states (62 atoms, 36 k-points, 378-point k-mesh for the density of states): 3.4 min on 16 vCPUs (Intel Xeon)."]}}